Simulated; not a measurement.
{"case": "O in place of As at the interface of AlAs on GaAs(001)", "method": "The results below are calculated by density functional theory, and not measured. Each follows the name of its functional. The learned potential PET-MAD relaxed 72 starting structures. From its lowest, undistorted sites, forms found in other regions and displacements of the best, r²SCAN in our DFT code (PAW, 500 eV, Gaussian smearing of 0.1 eV) relaxed 28 to 0.02 eV/Å on a shifted 3×3 k-mesh, and gave the listed sites' values on 7×7. The cell keeps the clean superlattice's size. HSE06, also in our DFT code, ran on the whole cell at r²SCAN's structures. Its value is its difference from r²SCAN on 2×2, added to r²SCAN's. Taking that on 2×2 with another shift instead moves the energies and shifts that are given by up to 0.03 eV. Band edges are the bulk crystal's in the same functional, placed in the cell by the potential at its atoms. A site has spin only where a moment is given, but HSE06 also allows it on the others that have no wide gap. Nothing has spin–orbit coupling.", "check_against_measurements": "Eight partition energies, of B, P and As between Si or Ge and SiGe and of Be and Zn at junctions on GaAs and InP, were compared with values worked out from measured concentrations, after scaling to the measured alloy where that differed. r²SCAN had the preferred side right in all eight and missed them by 0.05 eV (root mean square), and HSE06 by 0.07 eV, against 0.12 eV for guessing no preference. Arsenic was tested only against Ge, and the values on Si are means over two ordered alloys, of which that with 25% Ge gave P no preference. No measurement tested the segregation energies to the interface itself, the shifts, the offsets, any interstitial, any other dopant or host, or any other sort of junction.", "numerical_checks": "In 13 cases at such junctions, r²SCAN single points in VASP came within 0.02 eV of our DFT code's for one segregation energy each and any shift, and a finer k-mesh moved those by up to 0.02 eV. A longer search found no lower site for that energy. In eight more, with Li, Na, Cu, Br, Tl, Pb, Sc and Cd, r²SCAN in VASP came within 0.03 eV.", "limits": "This is one ordered interface at 0 K, with one dopant atom in each cell. It has no steps, dislocations, vacancies, clusters or second phases, which can dominate a real sample, and nothing tests whether so much of the dopant would dissolve.", "interface": "Calculated figures here are r²SCAN's, unless another method is named. The cell is a coherent (001) superlattice of 28 Å of GaAs and 28 Å of AlAs, in the zinc-blende structure, at r²SCAN's lattice constant of GaAs (a = 5.667 Å). The AlAs is compressed by 0.2% in the plane. The two crystals share a plane of As at each interface, which is counted with the crystal below it. The atoms and the period were relaxed in r²SCAN from the ideal lattice's sites. No intermixed or stepped interface was tried, and there are no dislocations.", "definitions": "The segregation energy is that of the cell with O on the lowest site found at the interface, less that with it on the lowest found in one side's interior, both in place of As. It is negative where the dopant prefers the interface, which reaches from about 3.6 Å under the boundary to 3.6 Å over it. The boundary is the height at which GaAs, below, meets AlAs. The energies in sites count from that lowest site at the interface. Every cell is neutral and has one dopant, so in an interior too the dopants form a sheet. Its carriers can pass to the other side, 1 to 2 nm away, so that reference isn't a bulk crystal's at a set Fermi level. The shift is the rise that the dopant gives to the bands of AlAs against those of GaAs, from the electrostatic potential at each side's deep atoms, followed along its slope to the boundary. Only one of the cell's two interfaces is doped. An offset is the edge of AlAs less that of GaAs. It wasn't tried in place of Ga or Al or as an interstitial, where it may lie lower.", "warnings": ["There is no value at a lower density, so how far the results are from a lone dopant's is untested.", "Some of these results are doubtful; see the notes after them."], "dopant_density_in_1e14_per_cm2": 1.56, "segregation_energy_eV": {"from the interior of GaAs": {"r2SCAN": -1.02, "HSE06": -1.02}, "from the interior of AlAs": {"r2SCAN": -0.03, "HSE06": -0.03}}, "band_offset_shift_eV": {"r2SCAN": 0.03, "HSE06": 0.03}, "lowest_site_at_the_interface": {"relaxed_in": "r2SCAN", "place": "the second atomic layer of AlAs", "sort": "in place of As", "height_over_the_boundary_A": 2.4, "neighbours": "3 Al at 1.88 to 1.92 Å", "replaces_atom": 85, "moved_off_that_site_A": 0.7, "moment_muB": {"r2SCAN": 1.0}}, "partition_energy_eV": {"inside AlAs less inside GaAs": {"r2SCAN": -0.98, "HSE06": -1.0}}, "band_offsets_eV": {"r2SCAN": {"clean": {"valence": -0.5, "conduction": 0.34}, "doped": {"valence": -0.47, "conduction": 0.37}}, "HSE06": {"clean": {"valence": -0.5, "conduction": 0.22}, "doped": {"valence": -0.47, "conduction": 0.25}}}, "sites": [{"relaxed_in": "r2SCAN", "place": "the interior of GaAs", "sort": "in place of As", "height_over_the_boundary_A": -14.4, "neighbours": "3 Ga at 1.99 to 2.04 Å", "replaces_atom": 37, "counts_as_the_interface": false, "energy_eV": {"r2SCAN": 1.02}}, {"relaxed_in": "r2SCAN", "place": "the interior of GaAs", "sort": "in place of As", "height_over_the_boundary_A": -14.0, "neighbours": "3 Ga at 1.99 to 2.04 Å", "replaces_atom": 37, "counts_as_the_interface": false, "energy_eV": {"r2SCAN": 1.02, "HSE06": 1.02}}, {"relaxed_in": "r2SCAN", "place": "the seventh atomic layer of GaAs", "sort": "in place of As", "height_over_the_boundary_A": -8.7, "neighbours": "3 Ga at 1.99 to 2.04 Å", "replaces_atom": 53, "counts_as_the_interface": false, "energy_eV": {"r2SCAN": 1.02}}, {"relaxed_in": "r2SCAN", "place": "the third atomic layer of GaAs", "sort": "in place of As", "height_over_the_boundary_A": -2.6, "neighbours": "3 Ga at 1.99 to 2.04 Å", "replaces_atom": 69, "counts_as_the_interface": true, "energy_eV": {"r2SCAN": 1.04}, "band_offset_shift_eV": {"r2SCAN": null}}, {"relaxed_in": "r2SCAN", "place": "the first atomic layer of GaAs", "sort": "in place of As", "height_over_the_boundary_A": 0.7, "neighbours": "2 Al at 1.77 Å", "replaces_atom": 77, "moved_off_that_site_A": 0.7, "moment_muB": {"r2SCAN": 0.6}, "counts_as_the_interface": true, "energy_eV": {"r2SCAN": 0.07}, "band_offset_shift_eV": {"r2SCAN": 0.24}}, {"relaxed_in": "r2SCAN", "place": "the second atomic layer of AlAs", "sort": "in place of As", "height_over_the_boundary_A": 2.4, "neighbours": "3 Al at 1.88 to 1.92 Å", "replaces_atom": 85, "moved_off_that_site_A": 0.7, "moment_muB": {"r2SCAN": 1.0}, "counts_as_the_interface": true, "energy_eV": {"r2SCAN": 0.0, "HSE06": 0.0}, "band_offset_shift_eV": {"r2SCAN": 0.03, "HSE06": 0.03}}, {"relaxed_in": "r2SCAN", "place": "the second atomic layer of AlAs", "sort": "in place of As", "height_over_the_boundary_A": 3.3, "neighbours": "3 Al at 1.89 to 1.92 Å", "replaces_atom": 85, "moved_off_that_site_A": 0.7, "moment_muB": {"r2SCAN": 0.9}, "counts_as_the_interface": true, "energy_eV": {"r2SCAN": 0.0, "HSE06": 0.0}, "band_offset_shift_eV": {"r2SCAN": -0.04, "HSE06": -0.03}}, {"relaxed_in": "r2SCAN", "place": "the interior of AlAs", "sort": "in place of As", "height_over_the_boundary_A": 13.8, "neighbours": "3 Al at 1.89 to 1.92 Å", "replaces_atom": 117, "moved_off_that_site_A": 0.7, "moment_muB": {"r2SCAN": 1.0}, "counts_as_the_interface": false, "energy_eV": {"r2SCAN": 0.03}}, {"relaxed_in": "r2SCAN", "place": "the interior of AlAs", "sort": "in place of As", "height_over_the_boundary_A": 14.6, "neighbours": "3 Al at 1.89 to 1.92 Å", "replaces_atom": 117, "moved_off_that_site_A": 0.7, "moment_muB": {"r2SCAN": 1.0}, "counts_as_the_interface": false, "energy_eV": {"r2SCAN": 0.03, "HSE06": 0.03}}], "change_in_an_electrons_potential_energy": {"about": "In r²SCAN, with the dopant on that lowest site: the median over the other atoms in slices of 4 Å, against the deep atoms of GaAs.", "height_over_the_boundary_A": [-25, -22, -18, -14, -10, -6, -2, 1, 6, 10, 14, 18, 22, 26, 28], "eV": [0.01, 0.0, 0.0, 0.0, 0.0, 0.0, 0.0, 0.03, 0.02, 0.02, 0.02, 0.01, 0.01, 0.0, 0.01]}, "why_null": ["For a shift in sites: the doped cell has a partly filled band or bent bands, so that the shift depends on where it's read."], "structures": {"about": "Cartesian positions in Å, both relaxed in r²SCAN. The doped one has the lowest site at the interface, and began from PET-MAD's relaxed structure. Atoms count from 1.", "cell": [[8.0147, 0.0, 0.0], [0.0, 8.0147, 0.0], [0.0, 0.0, 56.7718]], "boundary_z": 27.62, "clean": ["Ga -0.001 -0.002 0.704", "Ga -0.001 4.006 0.704", "Ga 4.006 -0.002 0.704", "Ga 4.007 4.006 0.704", "As 2.003 -0.002 2.121", "As 2.003 4.005 2.121", "As 6.010 -0.002 2.120", "As 6.010 4.005 2.121", "Ga 2.002 2.001 3.537", "Ga 2.002 6.009 3.536", "Ga 6.009 2.002 3.537", "Ga 6.010 6.009 3.536", "As -0.002 2.002 4.952", "As -0.002 6.009 4.953", "As 4.005 2.003 4.953", "As 4.006 6.010 4.952", "Ga -0.002 -0.002 6.369", "Ga -0.003 4.005 6.369", "Ga 4.004 -0.001 6.369", "Ga 4.004 4.007 6.369", "As 2.001 0.000 7.786", "As 2.001 4.007 7.786", "As 6.008 0.000 7.785", "As 6.008 4.008 7.785", "Ga 1.999 2.004 9.203", "Ga 2.000 6.011 9.202", "Ga 6.006 2.004 9.202", "Ga 6.007 6.011 9.202", "As -0.005 2.006 10.618", "As -0.004 6.013 10.618", "As 4.003 2.006 10.619", "As 4.004 6.014 10.618", "Ga -0.006 0.002 12.034", "Ga -0.006 4.010 12.035", "Ga 4.001 0.003 12.035", "Ga 4.001 4.011 12.035", "As 1.997 0.006 13.452", "As 1.998 4.013 13.452", "As 6.005 0.006 13.451", "As 6.005 4.013 13.451", "Ga 1.996 2.009 14.869", "Ga 1.997 6.017 14.868", "Ga 6.003 2.010 14.867", "Ga 6.005 6.017 14.868", "As -0.009 2.012 16.284", "As -0.007 6.018 16.284", "As 4.000 2.010 16.284", "As 4.001 6.019 16.284", "Ga -0.007 0.007 17.700", "Ga -0.007 4.015 17.701", "Ga 4.000 0.007 17.702", "Ga 4.000 4.014 17.700", "As 1.996 0.008 19.118", "As 1.997 4.015 19.118", "As 6.005 0.008 19.117", "As 6.003 4.016 19.117", "Ga 1.999 2.011 20.534", "Ga 1.999 6.019 20.534", "Ga 6.005 2.012 20.533", "Ga 6.006 6.020 20.534", "As -0.005 2.010 21.950", "As -0.005 6.018 21.950", "As 4.003 2.010 21.950", "As 4.003 6.017 21.951", "Ga -0.002 0.006 23.367", "Ga -0.002 4.014 23.366", "Ga 4.005 0.006 23.367", "Ga 4.005 4.013 23.367", "As 2.002 0.004 24.782", "As 2.001 4.011 24.782", "As 6.009 0.003 24.782", "As 6.009 4.012 24.782", "Ga 2.006 2.007 26.199", "Ga 2.006 6.014 26.198", "Ga 6.014 2.007 26.198", "Ga 6.013 6.014 26.199", "As 0.002 2.005 27.621", "As 0.003 6.012 27.620", "As 4.010 2.005 27.621", "As 4.009 6.013 27.621", "Al 0.005 0.001 29.037", "Al 0.005 4.009 29.037", "Al 4.012 0.001 29.038", "Al 4.012 4.008 29.037", "As 2.008 -0.002 30.459", "As 2.008 4.005 30.459", "As 6.016 -0.002 30.459", "As 6.016 4.006 30.459", "Al 2.010 2.001 31.881", "Al 2.010 6.008 31.881", "Al 6.017 2.002 31.881", "Al 6.017 6.009 31.881", "As 0.006 2.000 33.304", "As 0.006 6.007 33.303", "As 4.014 1.999 33.304", "As 4.014 6.007 33.304", "Al 0.007 -0.004 34.725", "Al 0.006 4.004 34.726", "Al 4.014 -0.004 34.726", "Al 4.013 4.003 34.726", "As 2.010 -0.005 36.148", "As 2.010 4.002 36.148", "As 6.018 -0.005 36.148", "As 6.017 4.002 36.148", "Al 2.009 1.999 37.570", "Al 2.009 6.006 37.570", "Al 6.017 1.998 37.570", "Al 6.016 6.006 37.570", "As 0.005 1.999 38.992", "As 0.005 6.006 38.992", "As 4.013 1.999 38.992", "As 4.012 6.006 38.992", "Al 0.003 -0.005 40.415", "Al 0.003 4.003 40.414", "Al 4.011 -0.005 40.414", "Al 4.011 4.002 40.414", "As 2.007 -0.004 41.837", "As 2.007 4.003 41.836", "As 6.014 -0.004 41.837", "As 6.014 4.003 41.836", "Al 2.005 1.999 43.259", "Al 2.005 6.006 43.259", "Al 6.012 2.000 43.259", "Al 6.012 6.007 43.259", "As 0.001 2.001 44.681", "As 0.001 6.008 44.681", "As 4.009 2.000 44.681", "As 4.009 6.008 44.681", "Al -0.001 -0.003 46.103", "Al -0.001 4.005 46.103", "Al 4.007 -0.003 46.103", "Al 4.007 4.004 46.103", "As 2.002 -0.001 47.525", "As 2.003 4.005 47.525", "As 6.011 -0.002 47.526", "As 6.010 4.006 47.525", "Al 2.002 2.002 48.948", "Al 2.002 6.009 48.947", "Al 6.009 2.002 48.948", "Al 6.010 6.010 48.948", "As -0.002 2.003 50.370", "As -0.001 6.010 50.370", "As 4.006 2.003 50.370", "As 4.006 6.010 50.370", "Al -0.001 -0.001 51.793", "Al -0.001 4.007 51.792", "Al 4.006 -0.001 51.792", "Al 4.006 4.007 51.792", "As 2.002 -0.001 53.215", "As 2.002 4.007 53.215", "As 6.009 -0.001 53.215", "As 6.010 4.006 53.215", "Al 2.002 2.003 54.637", "Al 2.002 6.010 54.637", "Al 6.010 2.003 54.637", "Al 6.010 6.010 54.637", "As -0.002 2.002 56.054", "As -0.001 6.009 56.054", "As 4.006 2.002 56.054", "As 4.006 6.010 56.054"], "doped": ["Ga -0.003 0.016 0.710", "Ga -0.003 4.023 0.710", "Ga 4.004 0.016 0.710", "Ga 4.004 4.023 0.710", "As 2.001 0.006 2.133", "As 2.001 4.014 2.133", "As 6.008 0.006 2.133", "As 6.008 4.014 2.133", "Ga 2.001 2.007 3.555", "Ga 2.001 6.014 3.555", "Ga 6.008 2.007 3.555", "Ga 6.008 6.014 3.555", "As -0.003 1.997 4.978", "As -0.003 6.004 4.978", "As 4.004 1.997 4.978", "As 4.004 6.004 4.978", "Ga -0.003 -0.010 6.401", "Ga -0.003 3.998 6.401", "Ga 4.004 -0.010 6.401", "Ga 4.004 3.998 6.401", "As 2.001 -0.020 7.825", "As 2.001 3.988 7.824", "As 6.008 -0.020 7.824", "As 6.008 3.988 7.824", "Ga 2.001 1.981 9.247", "Ga 2.001 5.988 9.248", "Ga 6.008 1.981 9.246", "Ga 6.008 5.988 9.247", "As -0.003 1.971 10.670", "As -0.003 5.978 10.671", "As 4.005 1.971 10.670", "As 4.005 5.978 10.671", "Ga -0.003 -0.035 12.092", "Ga -0.004 3.971 12.094", "Ga 4.005 -0.035 12.092", "Ga 4.005 3.971 12.094", "As 2.001 -0.045 13.514", "As 2.001 3.961 13.516", "As 6.008 -0.045 13.517", "As 6.008 3.961 13.520", "Ga 2.001 1.954 14.938", "Ga 2.001 5.963 14.936", "Ga 6.008 1.953 14.943", "Ga 6.008 5.964 14.940", "As 0.000 1.943 16.365", "As 0.000 5.955 16.361", "As 4.002 1.943 16.365", "As 4.002 5.955 16.361", "Ga 0.003 -0.064 17.790", "Ga -0.001 3.948 17.781", "Ga 3.999 -0.064 17.790", "Ga 4.003 3.948 17.781", "As 2.001 -0.076 19.226", "As 2.001 3.939 19.207", "As 6.008 -0.073 19.204", "As 6.008 3.939 19.198", "Ga 2.001 1.939 20.634", "Ga 2.001 5.925 20.652", "Ga 6.008 1.932 20.616", "Ga 6.008 5.936 20.625", "As -0.013 1.929 22.045", "As -0.017 5.917 22.064", "As 4.014 1.929 22.045", "As 4.019 5.917 22.064", "Ga -0.005 -0.077 23.458", "Ga -0.035 3.909 23.497", "Ga 4.006 -0.077 23.458", "Ga 4.036 3.909 23.497", "As 2.001 -0.079 24.862", "As 2.001 3.915 24.863", "As 6.008 -0.083 24.883", "As 6.008 3.876 24.991", "Ga 2.001 1.923 26.282", "Ga 2.001 5.919 26.260", "Ga 6.008 1.821 26.429", "Ga 6.008 5.959 26.323", "As 0.078 1.836 27.798", "As 0.024 5.941 27.701", "As 3.924 1.836 27.798", "As 3.978 5.941 27.701", "Al 0.315 -0.176 29.240", "Al 0.009 3.927 29.080", "Al 3.687 -0.176 29.240", "Al 3.993 3.927 29.080", "O 2.001 -0.565 30.076", "As 2.001 4.069 30.477", "As 6.008 -0.005 30.405", "As 6.008 4.017 30.472", "Al 2.001 2.119 31.924", "Al 2.001 6.271 31.545", "Al 6.008 1.996 31.845", "Al 6.008 6.069 31.858", "As -0.021 2.100 33.285", "As 0.076 6.169 33.148", "As 4.023 2.100 33.285", "As 3.926 6.169 33.148", "Al 0.006 0.090 34.670", "Al 0.031 4.162 34.616", "Al 3.995 0.090 34.670", "Al 3.971 4.162 34.616", "As 2.001 0.089 36.101", "As 2.001 4.116 36.079", "As 6.008 0.093 36.080", "As 6.008 4.165 36.025", "Al 2.001 2.107 37.502", "Al 2.001 6.105 37.521", "Al 6.008 2.135 37.458", "Al 6.008 6.117 37.515", "As -0.014 2.108 38.913", "As -0.005 6.104 38.941", "As 4.016 2.108 38.913", "As 4.007 6.104 38.941", "Al -0.008 0.102 40.349", "Al -0.006 4.096 40.359", "Al 4.009 0.102 40.349", "Al 4.007 4.096 40.359", "As 2.001 0.092 41.774", "As 2.001 4.089 41.783", "As 6.008 0.087 41.783", "As 6.008 4.088 41.789", "Al 2.001 2.085 43.212", "Al 2.001 6.097 43.202", "Al 6.008 2.084 43.215", "Al 6.008 6.094 43.209", "As -0.002 2.075 44.640", "As -0.001 6.084 44.635", "As 4.004 2.075 44.640", "As 4.003 6.084 44.635", "Al -0.002 0.068 46.066", "Al -0.002 4.078 46.064", "Al 4.004 0.068 46.066", "Al 4.004 4.078 46.064", "As 2.001 0.058 47.494", "As 2.001 4.067 47.493", "As 6.008 0.058 47.493", "As 6.008 4.067 47.491", "Al 2.001 2.060 48.920", "Al 2.001 6.067 48.921", "Al 6.008 2.060 48.919", "Al 6.008 6.067 48.920", "As -0.003 2.049 50.348", "As -0.003 6.056 50.349", "As 4.005 2.049 50.348", "As 4.005 6.056 50.349", "Al -0.003 0.043 51.775", "Al -0.003 4.050 51.776", "Al 4.005 0.043 51.775", "Al 4.005 4.050 51.776", "As 2.001 0.032 53.204", "As 2.001 4.039 53.204", "As 6.008 0.032 53.204", "As 6.008 4.039 53.204", "Al 2.001 2.033 54.631", "Al 2.001 6.040 54.631", "Al 6.008 2.033 54.631", "Al 6.008 6.040 54.631", "As -0.003 2.022 56.054", "As -0.003 6.030 56.054", "As 4.004 2.022 56.054", "As 4.004 6.030 56.054"]}, "notes_on_the_results": {"warnings": ["In r²SCAN a site in the first atomic layer of GaAs is only 0.07 eV over the interface's lowest and gives a shift of +0.24 eV, so the shift hangs on which is taken."]}, "run_times": ["r²SCAN relaxation in our DFT code, 29 runs (160 atoms): 205 to 765 s each on 16 vCPUs (AMD EPYC).", "search of the dopant's sites with the learned potential PET-MAD (160 atoms): 149 s on 16 vCPUs (AMD EPYC).", "r²SCAN single point in our DFT code, 14 runs (160 atoms): 172 to 461 s each on 32 vCPUs (AMD EPYC).", "r²SCAN relaxation in our DFT code, 5 runs (160 atoms): 246 to 667 s each on 32 vCPUs (AMD EPYC).", "r²SCAN single point in our DFT code, 5 runs (160 atoms): 461 to 2,257 s each on 60 vCPUs (AMD EPYC, Intel Xeon).", "HSE06 single point in our DFT code, 9 runs (160 atoms): 183 to 1,244 s each on 60 vCPUs (AMD EPYC, Intel Xeon).", "r²SCAN single point in our DFT code, 10 runs (160 atoms): 88 to 243 s each on 16 vCPUs (AMD EPYC).", "HSE06 single point in our DFT code (160 atoms): 149 s on 32 vCPUs (AMD EPYC).", "r²SCAN band edges of a bulk crystal in our DFT code, 4 runs (2 atoms): 2 to 7 s each on 16 vCPUs (AMD EPYC).", "HSE06 band edges of a bulk crystal in our DFT code, 2 runs (2 atoms): 8 to 9 s each on 16 vCPUs (AMD EPYC)."]}